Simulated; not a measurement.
{"property": "capture of carriers at a defect's level", "host": "α-Al₂O₃", "formula": "Al2O3", "space_group": "R-3c", "defect": "Cl on a site of O next to Ge on a site of Al", "symbol": "Cl_O–Ge_Al", "level": "(-1/-2)", "series": ["Capture at the levels of Cl_O–Ge_Al in α-Al₂O₃", "Capture at the (-1/-2) level of Cl_O in α-Al₂O₃, alone and with a neighbouring defect", "Capture at the (-1/-2) level of Ge_Al in α-Al₂O₃, alone and with a neighbouring defect"], "method": "Every value is calculated by DFT, and not measured, in our plane-wave PAW DFT code. Each is under its method's name: the screened hybrid HSE06; DD-r²SCAN, which is r²SCAN with a share of 1/ε∞ = 0.322 of unscreened exact exchange; the middle-range hybrid HISS; or plain r²SCAN, whose gap is too narrow. The cell has 190 sites, on r²SCAN's lattice, with one mean-value k-point and smooth cutoffs centred on 510 eV (HSE06 and HISS) and 540 eV (DD-r²SCAN and r²SCAN). Each charge's start came from a search of many sites, shapes and spins in r²SCAN and HSE06, on an earlier build. HSE06 relaxed those starts. To find two states that a downhill path joins, one charge's structure is then given the other charge and relaxed. Each method relaxed both states at those spins, and followed each along the line through the minima, with closed shells kept unpolarised. Lower electronic states were searched for at both minima's structures, and not at the other points. The points take a looser SCF tolerance than the default, which moved a test's energy by under 0.2 meV. Where the carrier leaves its orbital on the defect, the difference of the two curves is extended as a straight line. Levels have Kumagai and Oba's correction (Phys. Rev. B 89, 195205), and count from that method's own band edges. The ions beyond the cell are added, as a second vibration that a point charge displaces, to the relaxation energies, Huang–Rhys factors, light, barriers and cross-sections. Cross-sections follow Alkauskas, Yan and Van de Walle (Phys. Rev. B 90, 075202), on each method's anharmonic curves. All take HSE06's electron–phonon coupling with the bands within 26 meV of the edge, uncorrected for the cell's charge, and a point charge's Sommerfeld factor at HSE06's harmonic mean mass. That analysis is by our own code. There is no spin–orbit coupling, dispersion term, vibrational entropy or narrowing of the gap by vibrations.", "lab_check": {"result": "This kind missed most of the marks that were set before it was compared with measurements. Only its levels passed. The figures are HSE06's, mostly for Si, Ge and GaN, and no gate oxide or silicon nitride was checked.", "levels": "Passed in HSE06 and DD-r²SCAN, and missed in the other two. 55 of 57 were found, and missed by 0.13 eV on average (10% of the gap), and by up to 0.67. DD-r²SCAN's missed by 0.13, HISS's by 0.18 and r²SCAN's by 0.28. Differences within a host missed by 0.14 eV, which is 90% of their mean size, though those over 0.2 eV had the right sign in 93% of pairs. The only three in oxides (Ga₂O₃ and ZnO) were all about 0.4 eV too shallow (34 to 71% of their depth). HSE06's gaps of GaN and AlN are 8% too narrow, and the other hybrids' 5 to 16% too wide. Oxides' gaps may be further off.", "relaxation_energies": "Missed. 20 were too large by 0.17 eV on average (53% of the measured mean), as an offset and not a factor, and the other hybrids' were larger still. In GaN about 0.07 eV of that comes from how the measured ones are defined. Changes within a host were good to 28%, and those over 0.1 eV had the right sign in 96% of pairs. Ten phonon energies were 37% too low, largely as they leave out the ions beyond the cell.", "light": "Missed. All 16 energies were too low, by 0.45 eV on average (17%; DD-r²SCAN's missed by 12% and HISS's by 11%) and by up to 1.3 in ZnO, though changes over 0.2 eV within a host all had the right sign. Ten widths in GaN were within 11% on average, but their order was unreliable.", "cross_sections": "Missed badly. 30 of 44 got a value. The 16 that release under three times their relaxation energy were off by a median factor of 10, and by up to 10⁵. The other 14 were off by a median factor of about 6,000, and by up to 10¹⁰ or more, nearly all too low, as were all 7 at attractive centres.", "barriers": "Missed. The cross-sections' own had a value for only 11, which missed by 0.02 eV on average, or as much as their size. Of the 16 classical barriers on the curves, 8 were under 0.1 eV, and the rest were 0.12 to 2.3 eV. So a high barrier or a small cross-section here doesn't show that the real capture is slow."}, "known_error": "A random sample, of 69 levels of 25 defects, was repeated in HSE06 in a cell about twice as large, at one k-point. In gaps over 2 eV the levels moved by 0.3% of the gap on average, the relaxation energies by 1.5% of their mean and the barriers by 5% of theirs. In narrower gaps those were 1.3%, 7% and 27%, the last mostly in a few cases. Cross-sections typically moved under twofold, but at worst by over 10⁵ (in Ge). By the later, fuller set of those repeats, about one in nine distances between the minima, and one in seven Huang–Rhys factors, moved by 10% or more. Searching 26 crossings in all coordinates changed their barriers by about 20% of their mean, and lowered 5 by over 0.1 eV. In a small cell, VASP's HSE06 repeated 172 sums of the two relaxation energies to 0.3% of their mean in the wider gaps, and to 0.5% in the narrower. In one more it ended in another electronic state, and was 55% higher. A barrier that rests on an extended curve is rough. Searching 61 defects again, with three times the random moves, found a lower state at 7 of their 183 stable charges (4%).", "definitions": "Q is the mass-weighted distance along the straight line from the higher charge's minimum (x = 0) to the lower's (x = 1). A charge's relaxation energy is its energy at the other's structure above its own minimum. Its phonon energy is from the cell's curvature along Q about that minimum, and its Huang–Rhys factor counts the phonons in its relaxation. A barrier on the curves is the least classical energy at which the two states meet, with the carrier at its band's edge. Tunnelling or a crossing off the line can make a real activation energy far lower, and a repulsive centre's field adds to it. Marcus's is (released − λ)²/4λ, for the mean relaxation energy λ, where the two are within twofold. A capture is inverted if it releases more than the final charge's relaxation energy. Light's energies are vertical ones, between the level and that band's edge. They're given where they lie in the gap and both charges keep the carrier on the defect, and don't show that it glows. A width is at half height, for a Gaussian. It takes one vibration along the line for all those in the cell, and so is narrower than they would give wherever soft and stiff ones both take part. A cross-section is for direct capture by many phonons alone, into one final structure, and is the coefficient over √(3kT/m), with the density-of-states mass. It leaves out capture through excited or hydrogen-like states, other vibrations, Auger capture and light, so a real one can be far larger. The carrier is taken to be in its band, though many oxides trap holes by themselves. A host's atom between the sites, with an empty site beside it, has sometimes just swung aside by about 1 Å, with its bonds whole. A small v is a vacancy.", "band_gap_eV": {"HSE06": 8.11, "DD-r²SCAN": 10.15, "HISS": 9.45, "r²SCAN": 7.15}, "level_above_valence_band_eV": {"HSE06": 7.53, "DD-r²SCAN": 8.68, "HISS": 8.22, "r²SCAN": 6.8}, "distance_between_the_minima_u½Å": {"HSE06": 2.66, "DD-r²SCAN": 2.93, "HISS": 2.93, "r²SCAN": 2.6}, "longest_move_of_an_atom_Å": {"HSE06": 0.41, "DD-r²SCAN": 0.46, "HISS": 0.47, "r²SCAN": 0.4}, "part_of_each_relaxation_energy_from_ions_beyond_the_cell_eV": 0.39, "states": [{"charge": -1, "net_spin_μB": 1, "structure_in_HSE06": "One Cl lies on a 4-fold site of O, with 3 Al at 2.13 to 2.22 Å, 1 Ge at 2.65 Å and 4 O at 2.69 to 2.74 Å. One Ge lies 0.89 Å from a 6-fold site of Al, with 3 O at 2.01 to 2.09 Å and 1 Cl at 2.65 Å. Those two atoms are 2.65 Å apart.", "relaxation_energy_eV": {"HSE06": 1.48, "DD-r²SCAN": 1.59, "HISS": 1.6, "r²SCAN": 1.43}, "phonon_energy_meV": {"HSE06": 40, "DD-r²SCAN": 39, "HISS": 40, "r²SCAN": 40}, "Huang_Rhys_factor": {"HSE06": 31.0, "DD-r²SCAN": 34.0, "HISS": 34.0, "r²SCAN": 30.0}}, {"charge": -2, "net_spin_μB": 0, "structure_in_HSE06": "One Cl lies on a 4-fold site of O, with 3 Al at 2.11 to 2.22 Å, 1 Ge at 2.65 Å and 3 O at 2.71 to 2.73 Å. One Ge lies 0.84 Å from a 6-fold site of Al, with 3 O at 2.05 to 2.11 Å, 1 Al at 2.46 Å and 1 Cl at 2.65 Å. Those two atoms are 2.65 Å apart.", "relaxation_energy_eV": {"HSE06": 1.39, "DD-r²SCAN": 1.54, "HISS": 1.57, "r²SCAN": 1.29}, "phonon_energy_meV": {"HSE06": 39, "DD-r²SCAN": 39, "HISS": 40, "r²SCAN": 39}, "Huang_Rhys_factor": {"HSE06": 29.0, "DD-r²SCAN": 33.0, "HISS": 33.0, "r²SCAN": 27.0}}], "electron_capture": {"reaction": "Cl_O–Ge_Al(-1) + e⁻ → Cl_O–Ge_Al(-2)", "centre": "repulsive", "energy_released_eV": {"HSE06": 0.59, "DD-r²SCAN": 1.47, "HISS": 1.23, "r²SCAN": 0.35}, "barrier_on_the_curves_eV": {"DD-r²SCAN": 0.0, "HISS": 0.02}, "Marcus's_barrier_eV": {"HSE06": 0.12, "DD-r²SCAN": 0.0, "HISS": 0.02, "r²SCAN": 0.19}, "absorbed_light_that_frees_the_carrier_eV": {"HSE06": 2.06, "DD-r²SCAN": 3.06, "HISS": 2.83, "r²SCAN": 1.79}, "direct_multiphonon_cross_section_at_300_K_cm²": {"HSE06": 1.3e-18, "DD-r²SCAN": 1.6e-16, "HISS": 7.9e-17, "r²SCAN": 8.5e-20}, "its_range_among_the_hybrids_in_decades": 2.1, "in_HSE06": {"coupling_eV_per_u½Å": 0.04, "coupling_taken_at": "Cl_O–Ge_Al(-2)", "Sommerfeld_factor_at_300_K": 0.011, "coefficient_at_300_K_cm³_per_s": 2.5e-11, "cross_section_cm²": {"150 K": 9.2e-20, "450 K": 5.6e-18}, "its_activation_energy_near_300_K_eV": 0.1}}, "hole_capture": {"reaction": "Cl_O–Ge_Al(-2) + h⁺ → Cl_O–Ge_Al(-1)", "centre": "attractive", "energy_released_eV": {"HSE06": 7.53, "DD-r²SCAN": 8.68, "HISS": 8.22, "r²SCAN": 6.8}, "barrier_on_the_curves_eV": {"HSE06": "over 2.5", "DD-r²SCAN": "over 2.5", "HISS": "over 2.5", "r²SCAN": "over 2.5"}, "Marcus's_barrier_eV": {"HSE06": "over 2.5", "DD-r²SCAN": "over 2.5", "HISS": "over 2.5", "r²SCAN": "over 2.5"}, "emitted_light_eV": {"HSE06": 6.05, "DD-r²SCAN": 7.09, "HISS": 6.62, "r²SCAN": 5.37}, "its_width_at_0_K_eV": {"HSE06": 0.65, "DD-r²SCAN": 0.65, "HISS": 0.65, "r²SCAN": 0.64}, "doubts_on_the_cross_section": "In HSE06 the capture releases over three times its relaxation energy, where one vibration gives far too little, and other routes usually take over. An attractive centre often captures much faster through its hydrogen-like states.", "direct_multiphonon_cross_section_at_300_K_cm²": {"HSE06": "under 1e-24", "DD-r²SCAN": "under 1e-24", "HISS": "under 1e-24", "r²SCAN": "under 1e-24"}, "in_HSE06": {"coupling_eV_per_u½Å": 0.004, "coupling_taken_at": "Cl_O–Ge_Al(-1)", "Sommerfeld_factor_at_300_K": 31.0}}, "agreement_between_methods": {"the_level_lies": {"in the gap's upper half": "HSE06, DD-r²SCAN, HISS and r²SCAN"}, "the_lower_barrier_on_the_curves_is": {"the electron's": "HSE06, DD-r²SCAN, HISS and r²SCAN"}, "the_electron's_capture_is": {"not inverted": "HSE06, DD-r²SCAN, HISS and r²SCAN"}, "the_hole's_capture_is": {"inverted": "HSE06, DD-r²SCAN, HISS and r²SCAN"}, "range_of_λ_among_the_hybrids_as_percent_of_its_mean": 10}, "atoms_in_HSE06": {"orbital_that_takes_the_carrier": "By Löwdin's projections at x = 0.5 and one k-point, which can make like atoms differ, it has 64% on Ge1 (mostly p) and 8% on Al4 (mostly p), and 1% on the half of the atoms that is furthest from the defect.", "bonds_and_near_distances_that_change_most_Å_from_-1_to_-2": ["O8–Al4 2.063 → 2.435", "O9–Al4 2.056 → 2.419", "Al4–O7 2.035 → 2.368", "Al5–O6 2.113 → 2.210", "O9–Al7 1.944 → 1.892", "O10–Al6 2.001 → 2.053"], "columns": "atom | place at x = 0, in Å from the defect's middle | move to x = 1, in Å | moments at x = 0 and 1, in μB | Bader charges likewise", "nearest_atoms": ["Cl1 | 0.79 -0.03 1.06 | 0.01 0.00 0.03 | 0.07 0.00 | -0.92 -0.94", "Ge1 | -0.79 0.03 -1.06 | -0.04 0.02 0.05 | 0.49 0.00 | 0.81 0.16", "O1 | -2.79 0.09 -1.04 | -0.08 -0.01 -0.04 | 0.03 0.00 | -1.67 -1.69", "O2 | 0.15 -1.79 -1.03 | 0.00 0.01 -0.01 | 0.01 0.00 | -1.66 -1.67", "O3 | 0.44 1.72 -1.11 | 0.01 -0.01 -0.03 | 0.01 0.00 | -1.67 -1.68", "Al1 | 1.77 -1.57 2.15 | 0.01 0.01 0.01 | 0.01 0.00 | 2.57 2.57", "Al2 | 1.81 1.62 0.14 | -0.01 -0.01 -0.01 | 0.01 0.00 | 2.57 2.57", "Al3 | -0.92 -0.02 2.48 | 0.00 0.00 0.02 | 0.01 0.00 | 2.58 2.58", "O4 | -1.58 1.32 1.34 | -0.02 0.02 0.10 | 0.03 0.00 | -1.70 -1.72", "O5 | -1.71 -1.47 -3.20 | -0.05 -0.09 -0.04 | 0.04 0.00 | -1.74 -1.75", "Al4 | -0.76 -0.01 -3.88 | -0.02 0.00 0.41 | 0.07 0.00 | 2.57 2.48", "Al5 | -3.07 1.33 0.36 | 0.08 -0.04 -0.01 | 0.01 0.00 | 2.59 2.59", "O6 | -4.68 1.44 -1.01 | -0.03 0.02 -0.03 | 0.00 0.00 | -1.72 -1.71", "Al6 | -3.13 -1.38 -4.52 | 0.01 0.01 -0.04 | 0.00 0.00 | 2.59 2.59", "O7 | -2.20 -0.01 -5.32 | -0.03 0.00 -0.02 | 0.00 0.00 | -1.73 -1.72", "O8 | -0.01 1.25 -5.33 | 0.02 0.04 -0.04 | 0.00 0.00 | -1.72 -1.72", "O9 | -0.02 -1.28 -5.33 | 0.02 -0.03 -0.03 | 0.00 0.00 | -1.72 -1.72", "O10 | -3.89 -2.67 -3.18 | -0.03 -0.01 -0.01 | 0.00 0.00 | -1.73 -1.73", "Al7 | -0.75 -0.01 -6.61 | 0.01 0.00 0.09 | 0.00 0.00 | 2.59 2.59"]}, "curves_in_HSE06": {"columns": "x | Q in u½Å | the cell's energy in eV above its own minimum, of Cl_O–Ge_Al(-1) | of Cl_O–Ge_Al(-2). Brackets mark a point that the curve leaves out, as one charge's electrons are changing their state there or before it, and a dash one that wasn't obtained.", "points": ["-1.15 | -3.05 | 2.635 | (4.258)", "-0.89 | -2.36 | 1.437 | (3.133)", "-0.62 | -1.66 | 0.638 | (2.302)", "-0.34 | -0.91 | 0.175 | (1.648)", "0.00 | 0.00 | 0.000 | 0.993", "0.25 | 0.66 | 0.076 | 0.592", "0.50 | 1.33 | 0.289 | 0.280", "0.75 | 1.99 | 0.623 | 0.075", "1.00 | 2.66 | 1.080 | 0.000", "1.35 | 3.58 | 1.958 | 0.174", "1.63 | 4.35 | 2.946 | 0.632", "1.92 | 5.09 | 4.220 | 1.431", "2.19 | 5.83 | 5.847 | 2.633"]}, "host_crystal": {"primitive_cell_Å": ["-4.7596 0.0000 0.0000", "2.3798 -4.1219 0.0000", "-2.3798 1.3740 4.3321"], "supercell_matrix": [[-2, -3, -1], [0, 2, -1], [3, 0, -1]], "nearest_image_Å": 12.7, "means_over_directions_in_r²SCAN": {"optical_permittivity": 3.1, "static_permittivity": 10.1, "mean_longitudinal_optical_phonon_meV": 108}, "masses_of_one_band_and_valley_in_HSE06": {"electron": {"density_of_states": 0.38, "harmonic_mean": 0.38}, "hole": {"density_of_states": 2.1, "harmonic_mean": 0.9}}}, "run_times": ["HSE06 relaxation and search for lower electronic states in our DFT code, 3 runs (190 atoms): 21 to 29 s each on one H100.", "HSE06 in our DFT code: both charges' relaxations, the points of both curves, and the searches for lower electronic states (190 atoms): 140 s on one H100.", "HSE06 relaxation of the perfect supercell, and band edges in the primitive cell, in our DFT code (190 atoms): 22 s on one H200.", "HSE06 electron–phonon couplings with the band edges in our DFT code (190 atoms): 101 s on one H100.", "DD-r²SCAN in our DFT code: both charges' relaxations, the points of both curves, and the searches for lower electronic states (190 atoms): 248 s on one H100.", "DD-r²SCAN relaxation of the perfect supercell, and band edges in the primitive cell, in our DFT code (190 atoms): 14 s on one H200.", "HISS in our DFT code: both charges' relaxations, the points of both curves, and the searches for lower electronic states (190 atoms): 198 s on one H100.", "HISS relaxation of the perfect supercell, and band edges in the primitive cell, in our DFT code (190 atoms): 28 s on one H200.", "r²SCAN in our DFT code: both charges' relaxations, the points of both curves, and the searches for lower electronic states (190 atoms): 770 s on 32 vCPUs (Intel Xeon 6975P-C).", "r²SCAN relaxation of the perfect supercell, and band edges in the primitive cell, in our DFT code (190 atoms): 12 s on 32 vCPUs (AMD EPYC)."]}